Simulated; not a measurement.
{"title": "Ga(CH₃)₂* → GaCH₃* + CH₃(g), at a surface As atom at the trench's edge on GaAs(001)-β2(2×4)", "sort": "desorption of a radical", "process": "epitaxy on GaAs from the vapour, or its doping, pretreatment or contamination", "equation": "Ga(CH₃)₂* → GaCH₃* + CH₃(g)", "surface": "GaAs(001)-β2(2×4): two As dimers on top and one in a trench. It is clean but for the reacting site. The site is a threefold atom at the trench's edge and the dimer atom that it bears (Ga and As), of which the first bears CH₃ and the second Ga(CH₃)₂. The step takes place at the second of those two atoms. In the equation, * marks a group on the surface.", "series": [{"series": "desorption of a radical, as the reaction changes (crystal: GaAs; face: (001)-β2(2×4); cover of the other sites: none; other atom's group: CH₃; at a surface As atom at the trench's edge)", "what_changes": "the reaction", "here": "Ga(CH₃)₂* → GaCH₃* + CH₃(g)"}], "method": {"slab": "The slab has 7 atomic layers, and was built at the bulk's r²SCAN+rVV10 lattice constants. Its lowest two layers are held, as is the underside's ending of H on three dangling bonds in four. The top's reconstruction and cover were chosen, and weren't tested against others. For this record DFT relaxed all but the 56 held atoms of the slab's 137 (Ga₄₅As₅₆C₃H₃₃), in a periodic cell of 15.97 by 15.97 Å at 90° (2.55 nm²) that is 27.5 Å high.", "dft": "Plane-wave PAW DFT in our DFT code, with a cutoff of 510 eV (around which the plane waves fade out), the single k-point (0.25, 0.25), Gaussian smearing of 0.02 eV and a dipole correction. Each gas is one molecule in a box, at the same cutoff. Structures were converged on r²SCAN+rVV10's own forces, to 0.03 eV/Å unless a doubt says otherwise, by our optimiser, in which a learned potential only chooses the next point. Each energy is then a single point with a search for lower electronic states, magnetic ones included. The values in HSE06-D3(BJ), rev-vdW-DF2, RPBE and ωB97M-V are such single points on r²SCAN+rVV10's structures, and not those methods' own minima or saddles. RPBE has no dispersion term, so can put a state that dispersion binds, as it does a large adsorbed molecule, far too high. The values on a finer k-mesh are single points on the same structures. VASP 6.6.1 repeated r²SCAN+rVV10's single points, with its own PAW datasets and a cutoff of 600 eV.", "search": "Where a state's sites or forms were searched, that was done with the potential PET-MAD (PET-MAD-S 1.6, learned from r²SCAN without spin), with D3(BJ) added. DFT relaxed the lowest few, and its lowest is given, passing over any that were seen to have split or swapped atoms. A lower form may exist.", "warnings": "The optimiser's points go through the program's interface for dynamics, which can warn of a trajectory's energy whenever the search jumps to an unrelated structure. A real change of electronic state at a given structure shows against its single point, and is then listed as a doubt."}, "known_errors": ["Too few measurements were found to check this sort of step. Against the measured barrier to methyl's desorption from GaAs(001), whose face and coverage needn't be ours, r²SCAN+rVV10 was 0.37 eV too low (19% of its size). On the same structures the error was 0.26 eV (13%) in HSE06-D3(BJ), 0.36 eV (18%) in rev-vdW-DF2, 0.74 eV (38%) in RPBE.", "On our structures, mostly of non-metals, VASP's single points repeated 133 of r²SCAN+rVV10's barriers to 0.008 eV on average (1% of their mean size), and 159 reaction energies to 0.012 eV (1%). A finer k-mesh moved such values by under 0.01 eV on average (under 1%), and by 0.17 eV at most.", "Energies are electronic ones, extrapolated to no smearing, with no zero-point, thermal or entropy terms and no spin–orbit coupling. They hold for this slab and coverage, and the slab's size wasn't varied for this case."], "doubts": ["Some of these results are doubtful; see the notes after them."], "values": [{"quantity": "desorption energy", "definition": "The energy that it takes to break the Ga–C bond and carry the radical to the gas, with the surface relaxed before and after. No path between the two was calculated.", "eV": {"r²SCAN+rVV10": 2.95, "HSE06-D3(BJ)": 3.14, "rev-vdW-DF2": 2.94, "RPBE": 2.6, "r²SCAN+rVV10 on a finer k-mesh": 2.95}, "agreement": "The slab's 3 methods with dispersion agree on the sign, and span 0.20 eV, or 7% of r²SCAN+rVV10's value. RPBE, without dispersion, has the same sign as r²SCAN+rVV10."}], "states": {"about": "All of these are r²SCAN+rVV10's, unless a key names another method. An atom's number is its place in the cell, and a bonded neighbour is any atom within about 1.3 times the sum of the covalent radii, which at a saddle can be a mere contact. Bader's charges are left out where their basins were doubtful, and on a slab with covalent bonds between like atoms, where their signs can mislead. Löwdin's are on another scale, and are too positive by the electrons that their orbitals miss, as their mean shows. Atoms' moments are Hirshfeld's. A slab's gap and edges are those of the whole thin slab at its k-points, surface states and underside included, so they aren't the material's own. Those points omit Γ, so they can overstate even the slab's gap, and serve only to compare states. Where a molecule has no bound empty level, its LUMO is a state of its box. The dipole is the whole cell's, and is positive where its positive end is on top.", "each": [{"state": "the surface before", "formula": "Ga₄₅As₅₆C₃H₃₃", "forms_relaxed_by_dft": 2, "bonded_neighbours_Å": {"Ga129": "C130 1.95, C134 1.95, As4 2.48, As3 2.98", "C130": "H131 1.09, H132 1.09, H133 1.09, Ga129 1.95"}, "loewdin_charges_e": {"Ga129": 0.67, "C130": -0.75, "mean of all atoms": 0.03}, "gap_eV": {"r²SCAN+rVV10": 1.55, "HSE06-D3(BJ)": 1.99}, "band_edges_from_the_vacuum_eV": {"r²SCAN+rVV10": {"highest_filled": -5.01, "lowest_empty": -3.46}, "HSE06-D3(BJ)": {"highest_filled": -5.23, "lowest_empty": -3.25}}, "dipole_e_Å": -0.37, "positions_Å": "As3 4.17 6.78 15.55; As4 8.00 6.81 15.37; Ga129 6.53 6.16 17.25; C130 6.24 7.57 18.56; H131 5.88 8.49 18.09; H132 5.51 7.25 19.31; H133 7.18 7.80 19.07; C134 6.28 4.23 17.33"}, {"state": "the surface after", "formula": "Ga₄₅As₅₆C₂H₃₀", "forms_relaxed_by_dft": 2, "bonded_neighbours_Å": {"Ga129": "C130 1.98, As4 2.51, As3 2.66"}, "loewdin_charges_e": {"Ga129": 0.33, "mean of all atoms": 0.03}, "moments_muB": {"cell": 1.0, "Ga129": 0.45, "As4": 0.11}, "gap_eV": {"r²SCAN+rVV10": 0.82, "HSE06-D3(BJ)": 1.11}, "band_edges_from_the_vacuum_eV": {"r²SCAN+rVV10": {"highest_filled": -4.7, "lowest_empty": -3.88}, "HSE06-D3(BJ)": {"highest_filled": -4.8, "lowest_empty": -3.7}}, "dipole_e_Å": -0.5, "positions_Å": "As3 4.17 6.82 15.56; As4 8.03 6.81 15.40; Ga129 6.26 6.19 17.07; C130 6.17 4.26 17.49"}, {"state": "CH₃ in the gas", "formula": "CH₃", "bonded_neighbours_Å": {"C1": "H4 1.08, H3 1.08, H2 1.08"}, "loewdin_charges_e": {"C1": -0.48, "mean of all atoms": 0.04}, "moments_muB": {"molecule": 1.0, "C1": 0.82}, "homo_lumo_gap_eV": {"r²SCAN+rVV10": 3.84, "HSE06-D3(BJ)": 4.4}}]}, "notes_on_the_results": {"doubts": ["As DFT relaxed the state “the surface after”, As3–Ga129 formed."]}, "run_times": ["relaxations with the learned potential PET-MAD and D3(BJ), 2 runs (133 to 137 atoms): 77 to 79 s each on 8 vCPUs (Intel Xeon).", "r²SCAN+rVV10 relaxation in our DFT code, with the learned potential PET-MAD choosing the steps, 2 runs (137 atoms): 398 to 426 s each on 16 vCPUs (AMD EPYC).", "r²SCAN+rVV10 single point in our DFT code, with a search for lower electronic states, 4 runs (133 to 137 atoms): 213 to 1,933 s each on 16 vCPUs (AMD EPYC, AMD EPYC 9755, Intel Xeon).", "rev-vdW-DF2 single point in our DFT code, with a search for lower electronic states, 2 runs (133 to 137 atoms): 162 to 708 s each on 16 vCPUs (AMD EPYC, AMD EPYC 9755).", "RPBE single point in our DFT code, with a search for lower electronic states, 2 runs (133 to 137 atoms): 181 to 306 s each on 16 vCPUs (AMD EPYC).", "HSE06-D3(BJ) single point in our DFT code, with a search for lower electronic states (137 atoms): 38 s on one H200.", "ωB97M-V single point in our DFT code, with a search for lower electronic states (137 atoms): 117 s on one H200.", "r²SCAN+rVV10 single point in our DFT code, with a search for lower electronic states, 2 runs (133 to 137 atoms): 519 to 967 s each on 60 vCPUs (AMD EPYC, Intel Xeon).", "a run of our DFT code that needed more memory, 2 runs (133 atoms): 569 to 4,262 s each on 16 vCPUs (AMD EPYC, Intel Xeon).", "r²SCAN+rVV10 relaxation in our DFT code, with the learned potential PET-MAD choosing the steps, 2 runs (133 atoms): 1,494 to 2,059 s each on 32 vCPUs (AMD EPYC, Intel Xeon).", "HSE06-D3(BJ) single point in our DFT code, with a search for lower electronic states (133 atoms): 1,168 s on 32 vCPUs (Intel Xeon).", "r²SCAN+rVV10 relaxation of a molecule in our DFT code, with the learned potential PET-MAD choosing the steps (4 atoms): 38 s on 8 vCPUs (AMD EPYC).", "r²SCAN+rVV10 single point of a molecule in our DFT code, with a search for lower electronic states, 2 runs (4 atoms): 19 to 26 s each on 8 vCPUs (AMD EPYC).", "rev-vdW-DF2 single point of a molecule in our DFT code, with a search for lower electronic states (4 atoms): 12 s on 8 vCPUs (AMD EPYC).", "RPBE single point of a molecule in our DFT code, with a search for lower electronic states (4 atoms): 8 s on 8 vCPUs (AMD EPYC).", "HSE06-D3(BJ) single point of a molecule in our DFT code, with a search for lower electronic states (4 atoms): 12 s on 8 vCPUs (AMD EPYC).", "ωB97M-V single point of a molecule in our DFT code, with a search for lower electronic states (4 atoms): 27 s on 8 vCPUs (AMD EPYC)."]}